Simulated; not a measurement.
{"formula": "Y2Rh2Au", "space_group": "P4/mbm", "property": "orbital make-up of the electronic states", "method": {"name": "r²SCAN, with Löwdin's projections of the states", "program": "our DFT code", "known_error": "In our tests on 61 crystals, our DFT code and VASP agreed within 0.05 eV on a centre and 1 point on a share nine times in ten, but another choice of orbitals often changes a share by 10 to 60% of itself, and typically moves a centre by 0.1 eV, or by 0.3 for an early metal's d and 0.7 for a metal's p."}, "notes": ["Our DFT code projects the states on free atoms' orbitals, made orthogonal by Löwdin's method, and our own script averages over energy, so counts and shares are approximate.", "A shell's centre is the mean energy of the middle 80% of its filled states, over all its element's atoms, and its marks are the means around their 10% and 90% points. Its count includes its share of the bonds, so a formally empty shell has one too.", "Energies are from the Fermi level, and states are counted down to −12 eV, or −17 for Y 4d. A shell may have gaps between its marks, so its centre is a mean and needn't be a level. Weight in a distant band can pull a mark far out, and the centre too.", "Densities of states are of both spins, and are converged to about 5%, except beside narrow peaks and in dips. Those at the Fermi level are averaged over about 0.1 eV, so beside a steep edge they take in its tail.", "The rest of the states lies in shells that aren't named, such as most elements' outer s, or in no orbital, as between the atoms. Most metals' empty p shells aren't projected on, so their neighbours' counts and shares take in part of that weight.", "The d shell of Y is wide enough to take in part of the neighbours' states, so its weight in the filled states and at the Fermi level can be too high.", "These states are calculated without spin–orbit coupling, which would split Au 5d."], "values": {"filled_shells": {"Y 4d": {"electrons_per_atom": 1.9, "centre_eV": -2.79, "lower_mark_eV": -5.1, "upper_mark_eV": -0.7}, "Rh 4d": {"electrons_per_atom": 8.5, "centre_eV": -2.39, "lower_mark_eV": -4.0, "upper_mark_eV": -1.1}, "Au 5d": {"electrons_per_atom": 9.6, "centre_eV": -4.84, "lower_mark_eV": -5.3, "upper_mark_eV": -3.0}}, "states_at_the_fermi_level_per_eV_per_atom": 0.55, "mean_states_per_eV_per_atom_in_ranges_from_the_fermi_level": {"−1.5 to 0 eV": 0.56, "−0.3 to 0 eV": 0.42, "0 to 0.3 eV": 0.64, "0 to 1.5 eV": 0.69}, "shares_at_the_fermi_level_percent": {"Y 4d": 37, "Rh 4d": 34, "Au 5d": 4, "the rest": 25}, "states_at_the_fermi_level_per_eV_per_atom_of_its_element": {"Y 4d": 0.52, "Rh 4d": 0.47, "Au 5d": 0.11}}, "structure": {"cell": {"a": 7.275, "c": 3.792}, "sites": [["Y", "4g", 0.1726, 0.6726, 0], ["Rh", "4h", 0.3673, 0.8673, 0.5], ["Au", "2b", 0, 0, 0.5]], "relaxed_in": "r²SCAN", "starting_structure": "a calculated one from the Alexandria database"}, "ground_state": {"method": "r²SCAN", "program": "our DFT code", "energy_above_hull_meV_per_atom": 30, "magnetic_order": "none"}, "notes_on_the_results": {"notes": ["Within 1.5 eV of the Fermi level the density of states, per eV and atom and averaged over about 0.1 eV, is highest (1.26) at the lower end of that range. Within 1.5 eV of the Fermi level it is lowest (0.23) at −0.45 eV."]}, "run_times": {"this_property": ["Our DFT code, r²SCAN single point with density of states (10 atoms, 225 k-points, 1,377-point k-mesh for the density of states): 12 s on 16 vCPUs (AMD EPYC)."]}}